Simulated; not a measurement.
{"formula": "Sc3CoGa3Si2", "space_group": "P-62m", "property": "relaxed structure and formation energy", "method": {"name": "r²SCAN", "program": "dft", "known_error": "On alloys and other crystals with few anions or none in our tests, it missed measured formation enthalpies by 0.05 eV per atom and volumes by 1.5% on average. Its competing phases and elements may have used any of our builds. Put on one zero, their energies agreed within 0.13 meV per atom in nine of ten, but about one magnetic run in fifty ended in another state."}, "notes": ["A learned potential took the relaxation's first steps, and DFT finished it. No distortion of lower symmetry was looked for, except any that an order of spins or orbitals brings, so the crystal may be unstable against one.", "The hull is built from a list of measured and predicted phases of these elements, in the same method. Most of those were relaxed by a learned potential and then loosely by DFT, which in a few left the potential's cell as it was.", "In our tests the cohesive energies of 22 transition metals missed by 0.4 eV per atom on average, and a compound carries its elements' errors in proportion.", "The states at the Fermi level are averaged over about 0.1 eV.", "Our list of phases has no other structure of this formula, so none was compared.", "r²SCAN puts the magnetic metals Cr, Fe and Co too low in energy beside many of their compounds, so one that has been made can seem unstable, most of all where that element is among its competing phases. In our tests, the formation energies of CoSb, Co₂P, Zr₂Co, HfCo₂, FeGe, FeSi and Cr₃Si lay about 0.1 to 0.2 eV per atom above measured ones, but those of Pt's alloys with Cr or Fe (CrPt₃, FePt, FePt₃ and Fe₃Pt) lay about as far below."], "structure": {"cell": {"a": 6.535, "c": 3.937}, "sites": [["Sc", "3f", 0.4033, 0, 0], ["Co", "1a", 0, 0, 0], ["Ga", "3g", 0.761, 0, 0.5], ["Si", "2d", "1/3", "2/3", 0.5]], "relaxed_in": "r²SCAN", "before_relaxation": {"source": "a calculated one from the Alexandria database", "space_group": "P-62m", "cell": {"a": 6.582, "c": 3.945}, "sites": [["Sc", "3f", 0.4043, 0, 0], ["Co", "1a", 0, 0, 0], ["Ga", "3g", 0.7603, 0, 0.5], ["Si", "2d", "1/3", "2/3", 0.5]]}}, "values": {"formation_energy_eV_per_atom": -0.683, "energy_above_hull_meV_per_atom": 23, "cohesive_energy_eV_per_atom": 4.53, "band_gap_eV": 0.0, "states_at_fermi_level_per_eV_per_atom": 0.26, "unenhanced_sommerfeld_coefficient_mJ_per_K2_per_mol_of_atoms": 0.6, "density_g_per_cm3": 5.24, "volume_Å3_per_atom": 16.18, "magnetic_order": "none", "dimensions_of_bonding": 3, "is_polar": false, "nearest_neighbours_Å": {"Co–Ga": 2.51, "Ga–Si": 2.54, "Sc–Co": 2.64}, "neighbours": {"Sc": "1 Co at 2.64 Å, 4 Si at 2.80 Å, 6 Ga (4 at 3.02 and 2 at 3.06 Å) and 4 Sc at 3.45 Å", "Co": "6 Ga at 2.51 Å and 3 Sc at 2.64 Å", "Ga": "2 Co at 2.51 Å, 2 Si at 2.54 Å, 2 Ga at 2.71 Å and 6 Sc (4 at 3.02 and 2 at 3.06 Å)", "Si": "3 Ga at 2.54 Å and 6 Sc at 2.80 Å"}, "shortest_distances_of_other_pairs_Å": {"Si–Si": 3.77, "Co–Co": 3.94}, "lowest_mixture_of_other_formulas": [{"formula": "ScGa2", "space_group": "Imma", "share_of_atoms": 0.5, "formation_energy_eV_per_atom": -0.624, "structure_is_from": "the Materials Project"}, {"formula": "ScCo2Si2", "space_group": "I4/mmm", "share_of_atoms": 0.278, "formation_energy_eV_per_atom": -0.72, "structure_is_from": "the Materials Project"}, {"formula": "ScSi", "space_group": "Cmcm", "share_of_atoms": 0.222, "formation_energy_eV_per_atom": -0.87, "structure_is_from": "the Materials Project"}], "energy_above_that_mixture_meV_per_atom": 23}, "notes_on_the_results": {"notes": ["The formation energy is relative to hcp Sc (ferromagnetic in r²SCAN, unlike the real metal; the moments lower that metal by about 40 meV per Sc atom), ferromagnetic fcc Co (lower in r²SCAN than its usual form), α-Ga and diamond Si.", "No lower state came from starting with parallel or opposed spins."]}, "run_times": {"relaxation_and_ground_state": ["The learned potential PET-OMat, first guess at the structure, which DFT may not use (9 atoms): 9 s on 4 vCPUs (Intel Xeon).", "r²SCAN single point, 7 runs (9 atoms): from 9 s (324 k-points, light settings) to 19 s (324 k-points, spin-polarised, light settings) on 4 vCPUs (AMD EPYC), summing to 1.7 min.", "r²SCAN single point, 3 runs (18 atoms, spin-polarised, light settings): from 15 s to 23 s (both of those: 180 k-points) on 16 vCPUs (AMD EPYC), summing to 58 s.", "r²SCAN relaxation (9 atoms, 360 k-points, 5 steps): 24 s on 4 vCPUs (AMD EPYC).", "r²SCAN single point with band energies (9 atoms, 360 k-points, bands at 144 k-points): 23 s on 4 vCPUs (AMD EPYC).", "Together these used 26 vCPU-minutes."]}}